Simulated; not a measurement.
{"material": "amorphous SiO₂/largely crystalline HfO₂ with an oxide layer of 75% Ca and 25% Mg", "family": "dipole layers between amorphous silica and largely crystalline hafnia", "design": {"dopant": "Ca", "codopant": "Mg", "share": 25}, "added_cations_1e14_per_cm2": {"Ca": 5.44, "Mg": 1.81}, "method": "Learned potentials made this structure. NEP89 quenched the two films, and PET-MAD relaxed them, and then, with every mass set to 25 u, melted the middle of the stack at 5000 K, held it at 3200 K for 4.5 ps, cooled it to 1400 K in 9 ps and then to 100 K, and relaxed it. r²SCAN at 500 eV (PAW, Γ point, dipole correction) then relaxed it for up to 12 steps, towards 0.12 eV/Å. Atoms tagged 0 stayed where the potentials put them, and those tagged 2 moved as one body. The undoped stacks' and crystalline oxides' values were calculated beforehand in the DFT code, with the same PAW files. A threshold shift is the vacuum step of a blank, which is the same stack with a layer of HfO₂, less this stack's.", "check_against_measurements": "This method missed its check: for six elements, differences between mean shifts were 0.32 V off, where 0.25 was allowed and predicting no change gives 0.44. That supports a large change's direction, and not its size. The other quantities are unchecked. No measured shift was compared for Ca.", "limits": "There is no silicon channel, gate metal or fixed charge, and the layer was put at the interface by hand. The potentials have no explicit long-range electrostatics. PET-MAD's energies favour large dipoles more than r²SCAN's do, so it probably exaggerates differences between layers. The slab's free faces can set its gap. The melt's height is fixed by an assumed volume for each oxide, which the added thickness mostly repeats.", "note": "This is one small glass. Its step scatters from glass to glass by 0.6 to 1.2 V, depending on the layer, so only the mean of many is a prediction. A state's shares are as the DFT code divides it among the atoms, and another division would give other shares.", "zero_of_the_shifts": "The blank only adds HfO₂ to HfO₂, which should shift nothing, yet its vacuum step lies 0.26 ± 0.05 V from that of the stack with no layer, for an unknown cause. So the zero of these shifts is unsure by about that much, and those from the blank were mostly more negative than the measured ones.", "threshold_shift_of_all_cells_V": {"mean": -0.756, "standard_error": 0.079, "cells": 127, "mean_from_the_stack_with_no_layer": -0.495}, "r2SCAN": {"vacuum_step_hafnia_less_silica_eV": -1.854, "slab_gap_eV": 3.585, "highest_filled_state_shares": {"O": 0.94, "Si": 0.03, "Hf": 0.01, "Ca": 0.01, "Mg": 0.0}, "lowest_empty_state_shares": {"O": 0.39, "Si": 0.0, "Hf": 0.61, "Ca": 0.0, "Mg": 0.0}, "threshold_shift_V": 0.904, "largest_force_left_eV_per_angstrom": 0.039, "dopants": {"Ca": {"effective_coordination_number": 4.86, "oxygen_bond_angstrom": 2.342, "share_of_its_oxygens_on_Si": 0.61, "share_of_its_oxygens_on_Hf": 0.44}, "Mg": {"effective_coordination_number": 5.03, "oxygen_bond_angstrom": 2.036, "share_of_its_oxygens_on_Si": 0.45, "share_of_its_oxygens_on_Hf": 0.55}}, "Si_O_Si_bridges": 42, "oxygens_on_one_Si": 12, "O_O_bonds": 0}, "structure_from_the_learned_potentials": {"cell_angstrom": [10.5, 10.5, 28.0], "elements": "O O O O Si O O Si O O O Si O O Si O O Si O O O O O O O O O O Si O Si O Si O O Si O Si O O O O Si O Si O O Si O O Si Si Si O O Si O O O O O Si Si O Si Si O Si Si Si O O O O O O O O O O Hf Hf Hf Hf Hf O Hf O O Hf Hf O O O O O O O O Hf O O O Hf Hf O Hf O O Hf Hf O Hf O O Hf O O O O O O Hf O O Hf Hf Hf O O Hf Hf Hf O Hf O O O O O O O O O Ca Mg Ca O O Ca O O Ca O Mg Ca O O O Ca", "tags": "0100001010110000100011001011011001110111011010101010100011111110001101102121212122212111221212222211221212211112222121111221121121112222111112211111111111111111", "positions_angstrom": [[1.927, 1.31, 7.45], [5.532, 9.789, 14.16], [3.949, 4.829, 5.679], [0.362, 1.265, 5.33], [1.901, 1.433, 5.818], [4.692, 8.739, 5.195], [8.102, 6.141, 12.356], [2.369, 4.428, 5.809], [3.106, 2.36, 13.236], [0.579, 6.617, 7.253], [0.06, 6.505, 11.53], [4.026, 5.161, 12.326], [9.398, 4.539, 7.03], [5.057, 4.369, 7.88], [8.849, 8.543, 5.875], [2.846, 0.21, 5.303], [10.118, 9.743, 12.083], [0.757, 1.27, 8.567], [10.086, 7.746, 5.154], [2.122, 8.178, 5.674], [6.584, 8.588, 12.0], [9.354, 4.191, 10.961], [7.41, 8.107, 5.242], [7.438, 3.297, 8.256], [5.609, 2.558, 9.916], [5.612, 6.641, 6.489], [4.785, 8.017, 9.473], [2.409, 7.256, 10.441], [5.364, 5.053, 6.449], [1.116, 2.923, 11.73], [9.026, 2.602, 15.03], [6.166, 9.104, 7.313], [8.04, 3.655, 6.778], [0.758, 0.173, 9.752], [0.521, 5.419, 9.355], [9.173, 8.18, 9.056], [9.86, 1.13, 7.762], [9.889, 10.47, 10.685], [3.313, 1.528, 10.665], [0.53, 2.748, 9.265], [2.357, 2.89, 5.256], [8.793, 9.591, 9.781], [9.115, 5.797, 11.152], [6.804, 4.389, 5.968], [2.777, 2.673, 11.704], [1.598, 4.3, 7.265], [3.998, 8.991, 11.883], [5.981, 8.136, 6.006], [5.502, 0.642, 11.862], [1.528, 5.65, 5.054], [4.908, 1.206, 10.405], [9.491, 1.085, 6.175], [6.134, 3.882, 9.087], [8.904, 10.156, 5.723], [3.611, 9.394, 7.501], [0.962, 7.053, 5.736], [3.494, 4.066, 11.232], [0.256, 8.038, 9.356], [8.517, 6.872, 9.91], [9.418, 1.536, 10.94], [6.512, 5.059, 10.054], [5.433, 9.594, 12.521], [3.879, 7.763, 10.827], [8.875, 8.168, 7.449], [4.966, 9.235, 8.392], [0.256, 5.11, 7.768], [4.622, 6.482, 11.483], [10.308, 2.886, 10.723], [3.306, 9.262, 5.902], [0.907, 6.808, 10.16], [5.128, 0.064, 9.287], [8.444, 2.309, 5.955], [2.533, 6.59, 22.883], [2.531, 0.465, 19.206], [2.529, 1.34, 22.886], [4.23, 5.521, 17.411], [6.031, 9.03, 22.942], [9.404, 2.576, 19.006], [4.278, 1.38, 20.932], [8.702, 2.122, 16.636], [9.531, 5.219, 21.412], [4.281, 2.633, 22.516], [0.782, 7.882, 22.514], [9.697, 4.017, 17.524], [7.78, 7.883, 22.514], [9.01, 7.855, 18.371], [0.866, 6.828, 18.757], [9.406, 10.484, 19.204], [7.78, 1.383, 20.931], [0.781, 2.632, 22.515], [0.639, 1.262, 18.8], [2.532, 9.03, 22.946], [0.816, 8.064, 17.165], [0.782, 4.104, 21.126], [0.777, 1.381, 20.93], [2.531, 3.781, 22.944], [9.53, 6.587, 22.884], [7.778, 6.632, 20.929], [7.744, 4.84, 17.46], [2.574, 9.342, 16.961], [6.029, 6.589, 22.884], [9.531, 3.778, 22.937], [4.227, 7.993, 16.717], [2.533, 10.469, 21.417], [9.698, 9.257, 16.88], [6.031, 1.34, 22.886], [6.031, 5.219, 21.413], [10.332, 1.912, 14.422], [9.585, 5.415, 19.281], [7.754, 6.315, 18.81], [4.489, 1.136, 18.736], [7.78, 9.355, 21.126], [6.031, 10.469, 21.416], [9.532, 9.027, 22.937], [6.032, 3.781, 22.941], [7.935, 1.332, 18.404], [4.279, 6.63, 20.927], [5.714, 4.021, 15.696], [7.632, 9.985, 17.153], [2.64, 8.03, 18.856], [5.953, 5.364, 19.322], [4.281, 4.103, 21.126], [4.28, 7.881, 22.514], [0.708, 5.405, 17.348], [2.708, 4.259, 15.659], [7.781, 2.633, 22.514], [5.885, 8.968, 16.031], [5.712, 4.088, 17.591], [4.281, 9.353, 21.127], [2.458, 5.507, 19.285], [2.476, 4.266, 17.524], [4.342, 6.99, 18.738], [9.532, 10.468, 21.414], [0.785, 9.355, 21.127], [2.531, 5.218, 21.414], [7.78, 4.105, 21.125], [6.25, 7.776, 18.527], [6.276, 2.366, 18.442], [6.189, 0.054, 19.35], [2.342, 9.448, 15.132], [5.315, 4.717, 13.199], [9.531, 1.336, 22.887], [0.78, 6.63, 20.929], [6.644, 7.37, 15.32], [0.772, 10.452, 13.967], [7.544, 9.138, 19.025], [7.342, 5.077, 14.411], [0.695, 0.114, 17.163], [2.826, 5.615, 13.275], [5.374, 2.503, 13.955], [7.689, 2.743, 14.17], [4.361, 0.039, 17.115], [4.17, 5.899, 15.117], [9.551, 9.144, 14.992], [6.569, 6.7, 11.043], [8.563, 8.396, 13.127], [9.559, 4.156, 15.434], [1.024, 2.862, 17.714], [3.922, 2.955, 18.102], [1.334, 3.834, 14.063]]}, "structure_after_r2SCAN": {"cell_angstrom": [10.5, 10.5, 28.0], "elements": "O O O O Si O O Si O O O Si O O Si O O Si O O O O O O O O O O Si O Si O Si O O Si O Si O O O O Si O Si O O Si O O Si Si Si O O Si O O O O O Si Si O Si Si O Si Si Si O O O O O O O O O O Hf Hf Hf Hf Hf O Hf O O Hf Hf O O O O O O O O Hf O O O Hf Hf O Hf O O Hf Hf O Hf O O Hf O O O O O O Hf O O Hf Hf Hf O O Hf Hf Hf O Hf O O O O O O O O O Ca Mg Ca O O Ca O O Ca O Mg Ca O O O Ca", "tags": "0100001010110000100011001011011001110111011010101010100011111110001101102121212122212111221212222211221212211112222121111221121121112222111112211111111111111111", "positions_angstrom": [[1.927, 1.31, 7.45], [5.459, 9.77, 14.064], [3.949, 4.829, 5.679], [0.362, 1.265, 5.33], [1.901, 1.433, 5.818], [4.692, 8.739, 5.195], [7.997, 6.137, 12.284], [2.369, 4.428, 5.809], [3.035, 2.357, 13.08], [0.579, 6.617, 7.253], [-0.038, 6.503, 11.509], [3.919, 5.127, 12.176], [9.398, 4.539, 7.03], [5.057, 4.369, 7.88], [8.849, 8.543, 5.875], [2.846, 0.21, 5.303], [10.019, 9.729, 11.996], [0.757, 1.27, 8.567], [10.086, 7.746, 5.154], [2.122, 8.178, 5.674], [6.498, 8.605, 11.882], [9.28, 4.196, 10.901], [7.41, 8.107, 5.242], [7.438, 3.297, 8.256], [5.583, 2.574, 9.905], [5.612, 6.641, 6.489], [4.762, 8.014, 9.456], [2.349, 7.257, 10.405], [5.364, 5.053, 6.449], [1.036, 2.914, 11.64], [8.9, 2.525, 14.812], [6.166, 9.104, 7.313], [8.04, 3.655, 6.778], [0.731, 0.185, 9.757], [0.489, 5.42, 9.353], [9.133, 8.2, 9.041], [9.86, 1.13, 7.762], [9.814, 10.49, 10.62], [3.246, 1.53, 10.521], [0.493, 2.766, 9.213], [2.357, 2.89, 5.256], [8.727, 9.628, 9.705], [9.02, 5.797, 11.09], [6.804, 4.389, 5.968], [2.692, 2.672, 11.558], [1.598, 4.3, 7.265], [3.913, 9.0, 11.823], [5.981, 8.136, 6.006], [5.403, 0.656, 11.809], [1.528, 5.65, 5.054], [4.852, 1.225, 10.34], [9.491, 1.085, 6.175], [6.13, 3.881, 9.072], [8.904, 10.156, 5.723], [3.611, 9.394, 7.501], [0.962, 7.053, 5.736], [3.38, 4.069, 11.054], [0.204, 8.052, 9.369], [8.456, 6.899, 9.87], [9.334, 1.55, 10.855], [6.518, 5.064, 10.028], [5.354, 9.598, 12.432], [3.816, 7.761, 10.782], [8.875, 8.168, 7.449], [4.966, 9.235, 8.392], [0.256, 5.11, 7.768], [4.558, 6.475, 11.419], [10.225, 2.894, 10.644], [3.306, 9.262, 5.902], [0.842, 6.81, 10.16], [5.14, 0.076, 9.254], [8.444, 2.309, 5.955], [2.388, 6.481, 22.64], [2.385, 0.358, 18.962], [2.384, 1.232, 22.643], [4.083, 5.409, 17.201], [5.886, 8.921, 22.699], [9.252, 2.47, 18.776], [4.133, 1.271, 20.689], [8.57, 2.024, 16.407], [9.387, 5.11, 21.169], [4.137, 2.524, 22.273], [0.638, 7.773, 22.271], [9.555, 3.921, 17.307], [7.635, 7.774, 22.27], [8.882, 7.745, 18.153], [0.716, 6.726, 18.523], [9.269, 10.374, 18.955], [7.636, 1.274, 20.688], [0.637, 2.523, 22.272], [0.494, 1.169, 18.559], [2.387, 8.922, 22.702], [0.693, 7.974, 16.941], [0.638, 3.995, 20.883], [0.632, 1.273, 20.687], [2.387, 3.673, 22.7], [9.385, 6.478, 22.641], [7.634, 6.524, 20.686], [7.598, 4.751, 17.225], [2.448, 9.257, 16.759], [5.885, 6.48, 22.641], [9.387, 3.669, 22.694], [4.071, 7.882, 16.535], [2.389, 10.36, 21.174], [9.585, 9.169, 16.69], [5.886, 1.231, 22.643], [5.886, 5.11, 21.17], [10.223, 1.865, 14.216], [9.435, 5.304, 19.045], [7.609, 6.218, 18.57], [4.35, 1.043, 18.51], [7.636, 9.247, 20.883], [5.886, 10.36, 21.173], [9.387, 8.918, 22.694], [5.887, 3.672, 22.698], [7.782, 1.227, 18.165], [4.134, 6.521, 20.684], [5.579, 3.913, 15.5], [7.492, 9.879, 16.931], [2.485, 7.921, 18.66], [5.816, 5.27, 19.089], [4.136, 3.995, 20.883], [4.136, 7.772, 22.271], [0.563, 5.314, 17.116], [2.571, 4.188, 15.446], [7.637, 2.524, 22.271], [5.763, 8.87, 15.897], [5.562, 3.984, 17.378], [4.136, 9.245, 20.884], [2.314, 5.402, 19.055], [2.333, 4.162, 17.296], [4.184, 6.888, 18.509], [9.388, 10.36, 21.171], [0.64, 9.246, 20.884], [2.387, 5.11, 21.17], [7.636, 3.996, 20.882], [6.111, 7.683, 18.28], [6.128, 2.251, 18.193], [6.053, -0.051, 19.115], [2.278, 9.396, 14.934], [5.188, 4.644, 13.044], [9.387, 1.228, 22.644], [0.636, 6.521, 20.686], [6.483, 7.267, 15.154], [0.693, 10.41, 13.822], [7.412, 9.034, 18.799], [7.211, 5.002, 14.236], [0.566, 0.037, 16.923], [2.705, 5.588, 13.101], [5.272, 2.414, 13.765], [7.567, 2.665, 13.955], [4.254, -0.075, 16.912], [4.054, 5.824, 14.934], [9.471, 9.091, 14.816], [6.487, 6.727, 10.955], [8.477, 8.377, 12.991], [9.414, 4.081, 15.228], [0.878, 2.767, 17.489], [3.774, 2.846, 17.869], [1.175, 3.825, 13.876]]}, "run_times": ["melt and quench of 2 cells with the learned potential PET-MAD, 64 runs (160 atoms): 1,933 to 5,438 s each on 4 vCPUs (AMD EPYC, Intel Xeon).", "r²SCAN relaxation, 127 runs (160 atoms): 93 to 488 s each on 16 vCPUs (AMD EPYC, Intel Xeon).", "HSE06 single point, 4 runs (160 atoms): 426 to 916 s each on 16 vCPUs (AMD EPYC, Intel Xeon)."]}